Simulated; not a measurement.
{"formula": "K2PbBi2", "space_group": "C2/m", "property": "electric field gradients and quadrupole couplings", "method": {"name": "r²SCAN+rVV10", "program": "dft", "known_error": "In our tests on 74 crystals, 83 quadrupole couplings of various elements lay typically 10% from the measured ones, and within 25% four times in five, though small ones can be far off."}, "notes": ["The gradients are for atoms at rest. Vzz is the tensor's principal value of largest size. A coupling is the size of eQVzz/h, for the isotope's tabulated quadrupole moment Q (Stone, IAEA, INDC(NDS)-0833, 2021, and for Bi arXiv:2503.19488). A site's number counts its element's sites in the structure's order. The gradients are calculated with harder PAW data than usual, which can change the gradients at elements other than Bi by about a tenth.", "Spin–orbit coupling is left out, which can move the gradients at and beside Pb and Bi. In our tests it moved some heavy elements' by next to nothing, and Bi's in Bi₂Se₃ by over half.", "The remaining notes are on the crystal's structure and ground state.", "Without spin–orbit coupling, the gap in r²SCAN+rVV10 of a compound of Pb, Bi or Po can be far wider than the real one, as it is in PbTe and Bi₂Te₃.", "With spin–orbit coupling a gap in r²SCAN+rVV10 is usually too narrow, so it needn't be nearer the real one than the gap without."], "caution": "Some of these results are doubtful; see the notes after them.", "structure": {"cell": {"a": 12.76, "b": 5.722, "c": 11.538, "beta": 116.26}, "sites": [["K", "4i", 0.0025, 0, 0.1753], ["K", "4i", 0.1695, 0, 0.593], ["Pb", "4i", 0.2871, 0, 0.1513], ["Bi", "4i", 0.3643, 0, 0.9311], ["Bi", "4i", 0.4677, 0, 0.6131]], "relaxed_in": "r²SCAN+rVV10", "starting_structure": "a calculated one from the Alexandria database"}, "values": {"sites": {"K1": {"Vzz_1e21_V_per_m2": 1.31, "asymmetry": 0.89, "isotope": "39K", "quadrupole_coupling_size_MHz": 1.91, "highest_NQR_line_MHz": 1.07}, "K2": {"Vzz_1e21_V_per_m2": 0.54, "asymmetry": 0.29, "isotope": "39K", "quadrupole_coupling_size_MHz": 0.794, "highest_NQR_line_MHz": 0.402}, "Pb": {"Vzz_1e21_V_per_m2": -11.2, "asymmetry": 0.44}, "Bi1": {"Vzz_1e21_V_per_m2": 37.3, "asymmetry": 0.74, "Vzz_axis": "at 12° to its shortest bond (to Bi)", "isotope": "209Bi", "quadrupole_coupling_size_MHz": 381, "highest_NQR_line_MHz": 60.6}, "Bi2": {"Vzz_1e21_V_per_m2": -83.6, "asymmetry": 0.74, "Vzz_axis": "along b", "isotope": "209Bi", "quadrupole_coupling_size_MHz": 853, "highest_NQR_line_MHz": 136}}}, "ground_state": {"method": "r²SCAN+rVV10", "program": "dft", "energy_above_hull_meV_per_atom": 14, "magnetic_order": "none"}, "notes_on_the_results": {"notes": ["By Löwdin's projections, Bi1's p orbital along the axis of Vzz holds 1.03 electrons, and the two across it 1.24 each on average; Bi2's p orbital along the axis of Vzz holds 1.66 electrons, and the two across it 1.11 each on average. These counts move charge from anions to cations, so they compare only between sites with like neighbours, and to about 0.03 electron. In our tests such counts followed large changes of a gradient, but not always those of about 10%.", "Where the asymmetry is near 1, Vzz's sign and axis say little.", "The remaining notes are on the crystal's structure and ground state.", "Spin–orbit coupling takes the ground state's density of states at the Fermi level from 0.00 to 0.09 per eV per atom."]}, "run_times": {"this_property": ["r²SCAN+rVV10 single point with electric field gradients (10 atoms, 120 k-points, 800 eV cutoff): 36 s on 16 vCPUs (Intel Xeon).", "r²SCAN+rVV10 single point (10 atoms, 120 k-points): 16 s on 16 vCPUs (Intel Xeon).", "Together these used 14 vCPU-minutes."]}}